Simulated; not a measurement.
{"material": "amorphous SiO₂/largely crystalline HfO₂ with an oxide layer of 75% V and 25% Tc", "family": "dipole layers between amorphous silica and largely crystalline hafnia", "design": {"dopant": "Tc", "codopant": "V", "share": 75}, "added_cations_1e14_per_cm2": {"Tc": 1.81, "V": 5.44}, "method": "Learned potentials made this structure. NEP89 quenched the two films, and PET-MAD relaxed them, and then, with every mass set to 25 u, melted the middle of the stack at 5000 K, held it at 3200 K for 4.5 ps, cooled it to 1400 K in 9 ps and then to 100 K, and relaxed it. r²SCAN at 500 eV (PAW, Γ point, dipole correction) then relaxed it for up to 12 steps, towards 0.12 eV/Å. Atoms tagged 0 stayed where the potentials put them, and those tagged 2 moved as one body. The undoped stacks' and crystalline oxides' values were calculated beforehand in the DFT code, with the same PAW files. A threshold shift is the vacuum step of a blank, which is the same stack with a layer of HfO₂, less this stack's. In trials with Tc alone, no chain of bonds joined the silica to the hafnia in 8 of 11 cells. The shift of such a cell is that of two separate faces with the oxide between them, and not of a bonded gate stack.", "check_against_measurements": "This method missed its check: for six elements, differences between mean shifts were 0.32 V off, where 0.25 was allowed and predicting no change gives 0.44. That supports a large change's direction, and not its size. The other quantities are unchecked. No measured shift was compared for Tc. No measured shift was compared for V.", "limits": "There is no silicon channel, gate metal or fixed charge, and the layer was put at the interface by hand. The potentials have no explicit long-range electrostatics. PET-MAD's energies favour large dipoles more than r²SCAN's do, so it probably exaggerates differences between layers. The slab's free faces can set its gap. The melt's height is fixed by an assumed volume for each oxide, which the added thickness mostly repeats.", "note": "This is one small glass. Its step scatters from glass to glass by 0.6 to 1.2 V, depending on the layer, so only the mean of many is a prediction. A state's shares are as the DFT code divides it among the atoms, and another division would give other shares.", "zero_of_the_shifts": "The blank only adds HfO₂ to HfO₂, which should shift nothing, yet its vacuum step lies 0.26 ± 0.05 V from that of the stack with no layer, for an unknown cause. So the zero of these shifts is unsure by about that much, and those from the blank were mostly more negative than the measured ones. This layer's mean shift is negative from the blank and positive from the stack with no layer, so the calculation doesn't show which way it moves a threshold.", "r2SCAN": {"vacuum_step_hafnia_less_silica_eV": -0.116, "slab_gap_eV": 0.668, "highest_filled_state_shares": {"Si": 0.0, "O": 0.96, "Hf": 0.04, "V": 0.0, "Tc": 0.0}, "lowest_empty_state_shares": {"Si": 0.01, "O": 0.47, "Hf": 0.0, "V": 0.09, "Tc": 0.43}, "threshold_shift_V": -0.505, "largest_force_left_eV_per_angstrom": 0.145, "dopants": {"Tc": {"effective_coordination_number": 4.53, "oxygen_bond_angstrom": 1.786, "share_of_its_oxygens_on_Si": 0.27, "share_of_its_oxygens_on_Hf": 0.45}, "V": {"effective_coordination_number": 3.64, "oxygen_bond_angstrom": 1.708, "share_of_its_oxygens_on_Si": 0.3, "share_of_its_oxygens_on_Hf": 0.43}}, "Si_O_Si_bridges": 43, "oxygens_on_one_Si": 10, "O_O_bonds": 0}, "structure_from_the_learned_potentials": {"cell_angstrom": [10.5, 10.5, 31.0], "elements": "Si O O Si Si O O O O Si O O O Si O Si O Si O O O O Si O Si Si Si Si O O Si O O O Si Si Si Si O O O O Si O O O Si O O O O O O O O Si O O O O O O O O O Si O Si O Si O Si O O O Hf O O Hf O Hf Hf Hf O O Hf Hf O Hf O O O Hf O Hf O O O O O Hf Hf O O Hf O Hf O O O O O O Hf Hf O O Hf O O O O O Hf O Hf O O O Hf O Hf O O O Hf Hf O O Hf O O O O O V O V O O O O O O O O V O V O Tc V O Tc O O O O O O V O O O", "tags": "011110101110101011011100011100110011010010000101001111111101111000100001212211212121211222211211112122212211112111122122121122222212211212112121111111111111111111111111111111", "positions_angstrom": [[6.169, 8.598, 8.662], [9.004, 1.986, 13.956], [9.889, 3.17, 9.826], [9.082, 10.007, 10.974], [6.547, 3.801, 11.846], [3.147, 6.063, 6.903], [2.607, 4.842, 10.942], [7.966, 6.501, 6.159], [5.611, 8.32, 10.164], [6.728, 8.217, 11.373], [6.72, 2.416, 12.719], [3.481, 0.656, 8.322], [1.407, 9.303, 13.423], [1.668, 5.991, 7.593], [4.399, 0.189, 13.015], [1.436, 3.488, 6.294], [1.096, 1.473, 13.512], [1.136, 0.154, 12.575], [7.749, 8.847, 8.853], [7.114, 5.344, 16.695], [4.879, 0.913, 10.418], [1.666, 7.102, 11.875], [9.06, 3.06, 6.639], [9.16, 4.525, 7.284], [2.323, 1.757, 8.51], [9.632, 4.158, 11.061], [3.627, 3.591, 10.777], [1.544, 6.037, 10.617], [2.502, 4.258, 5.28], [5.231, 5.897, 5.503], [8.712, 7.761, 9.594], [7.999, 4.228, 11.236], [0.892, 1.212, 9.032], [1.892, 6.64, 9.073], [3.826, 0.946, 11.672], [10.455, 2.62, 13.681], [6.396, 6.218, 6.647], [1.802, 7.741, 13.366], [6.425, 4.864, 7.584], [9.197, 1.808, 7.673], [6.01, 7.853, 12.744], [5.918, 7.503, 7.502], [6.14, 3.351, 7.007], [2.119, 2.193, 6.958], [5.834, 2.175, 8.076], [3.068, 2.901, 9.415], [3.899, 4.96, 5.93], [10.142, 7.144, 17.025], [10.445, 3.09, 5.699], [4.702, 3.563, 6.258], [1.087, 7.007, 14.616], [2.343, 0.26, 11.47], [10.492, 5.507, 10.697], [10.341, 3.559, 12.378], [5.282, 3.844, 10.79], [7.422, 2.119, 14.187], [3.487, 2.512, 11.987], [8.88, 0.733, 9.952], [7.493, 2.953, 6.124], [5.865, 5.337, 18.8], [7.811, 7.106, 10.793], [9.828, 8.711, 10.288], [10.135, 0.065, 12.037], [9.209, 6.753, 8.49], [0.376, 6.528, 6.672], [5.028, 0.92, 8.741], [7.624, 9.592, 11.559], [9.854, 1.72, 9.155], [5.696, 10.062, 8.241], [9.309, 6.097, 7.042], [1.32, 4.409, 7.653], [1.106, 6.848, 16.263], [7.362, 10.204, 23.902], [3.402, 8.598, 19.836], [2.109, 2.468, 25.667], [5.613, 3.84, 24.192], [0.075, 5.516, 19.186], [3.466, 7.897, 13.644], [3.864, 6.423, 25.295], [2.24, 8.957, 22.075], [2.112, 3.838, 24.194], [2.48, 10.429, 20.499], [9.112, 9.09, 24.195], [0.508, 0.009, 20.901], [5.615, 5.278, 25.718], [6.8, 7.113, 17.674], [6.224, 0.708, 19.601], [7.361, 7.678, 23.71], [0.364, 6.425, 25.295], [0.36, 7.677, 23.71], [9.112, 7.719, 25.668], [9.663, 3.428, 17.447], [0.464, 1.952, 21.659], [5.614, 0.028, 25.717], [0.323, 8.233, 21.572], [0.281, 8.204, 19.489], [8.417, 9.014, 14.234], [2.314, 1.18, 22.164], [2.109, 7.718, 25.67], [9.007, 9.06, 22.083], [2.112, 9.089, 24.196], [7.364, 6.424, 25.294], [3.857, 7.677, 23.711], [4.42, 5.72, 20.803], [0.362, 1.175, 25.292], [0.362, 10.202, 23.904], [0.274, 5.004, 21.207], [9.694, 0.78, 18.364], [4.859, 0.286, 18.105], [5.527, 8.364, 22.002], [0.358, 2.426, 23.708], [4.552, 2.978, 16.79], [7.036, 0.79, 15.02], [7.424, 8.088, 21.334], [3.509, 9.026, 17.806], [9.112, 0.028, 25.718], [3.856, 2.426, 23.709], [3.464, 1.865, 18.102], [0.364, 4.954, 23.905], [2.113, 0.027, 25.719], [6.914, 6.016, 21.421], [5.61, 2.469, 25.663], [1.716, 6.539, 21.48], [3.654, 7.439, 21.528], [2.115, 5.276, 25.72], [3.863, 1.175, 25.293], [9.11, 2.469, 25.664], [3.863, 4.953, 23.905], [5.61, 7.719, 25.666], [9.113, 3.84, 24.192], [7.454, 3.92, 20.024], [7.363, 1.176, 25.291], [3.862, 10.202, 23.905], [8.067, 1.395, 20.336], [5.671, 9.037, 14.953], [5.612, 9.09, 24.194], [3.724, 2.48, 21.484], [7.358, 2.429, 23.708], [0.362, 3.511, 14.942], [6.16, 3.557, 17.613], [9.114, 5.278, 25.718], [6.995, 3.35, 15.178], [7.363, 4.955, 23.902], [6.873, 9.373, 19.929], [5.472, 3.652, 21.923], [7.073, 5.172, 14.88], [6.174, 4.878, 13.036], [9.9, 6.988, 18.764], [1.756, 2.575, 17.153], [1.88, 3.698, 21.958], [9.548, 3.715, 22.13], [1.36, 5.293, 16.643], [9.568, 6.622, 21.397], [3.387, 9.972, 15.615], [5.064, 7.824, 17.641], [5.021, 2.855, 19.377], [9.028, 2.041, 19.022], [7.262, 1.988, 18.068], [4.204, 9.485, 14.295], [5.767, 6.402, 14.813], [6.073, 4.779, 20.591], [0.611, 3.685, 16.664], [8.153, 7.139, 19.19], [4.782, 6.302, 13.161], [4.614, 6.25, 11.49], [2.193, 7.818, 16.915], [4.62, 0.724, 20.939], [2.54, 2.087, 19.891], [3.475, 5.389, 13.729], [7.649, 8.708, 16.759], [7.375, 9.553, 15.28], [10.38, 2.895, 19.965], [2.362, 0.071, 18.431], [8.464, 5.665, 14.335]]}, "structure_after_r2SCAN": {"cell_angstrom": [10.5, 10.5, 31.0], "elements": "Si O O Si Si O O O O Si O O O Si O Si O Si O O O O Si O Si Si Si Si O O Si O O O Si Si Si Si O O O O Si O O O Si O O O O O O O O Si O O O O O O O O O Si O Si O Si O Si O O O Hf O O Hf O Hf Hf Hf O O Hf Hf O Hf O O O Hf O Hf O O O O O Hf Hf O O Hf O Hf O O O O O O Hf Hf O O Hf O O O O O Hf O Hf O O O Hf O Hf O O O Hf Hf O O Hf O O O O O V O V O O O O O O O O V O V O Tc V O Tc O O O O O O V O O O", "tags": "011110101110101011011100011100110011010010000101001111111101111000100001212211212121211222211211112122212211112111122122121122222212211212112121111111111111111111111111111111", "positions_angstrom": [[6.169, 8.598, 8.662], [9.254, 2.094, 13.863], [9.911, 3.202, 9.743], [9.169, 10.022, 10.981], [6.666, 3.901, 11.806], [3.147, 6.063, 6.903], [2.72, 4.879, 10.901], [7.966, 6.501, 6.159], [5.618, 8.371, 10.17], [6.75, 8.296, 11.364], [6.88, 2.558, 12.726], [3.481, 0.656, 8.322], [1.542, 9.344, 13.371], [1.668, 5.991, 7.593], [4.704, 0.215, 12.902], [1.436, 3.488, 6.294], [1.29, 1.504, 13.447], [1.295, 0.182, 12.524], [7.749, 8.847, 8.853], [7.568, 5.875, 16.519], [4.994, 0.966, 10.386], [1.787, 7.122, 11.876], [9.06, 3.06, 6.639], [9.16, 4.525, 7.284], [2.323, 1.757, 8.51], [9.743, 4.186, 10.993], [3.721, 3.613, 10.748], [1.627, 6.062, 10.622], [2.502, 4.258, 5.28], [5.231, 5.897, 5.503], [8.714, 7.765, 9.595], [8.123, 4.303, 11.197], [0.892, 1.212, 9.032], [1.892, 6.64, 9.073], [3.979, 0.993, 11.653], [10.71, 2.706, 13.58], [6.396, 6.218, 6.647], [1.983, 7.806, 13.347], [6.425, 4.864, 7.584], [9.197, 1.808, 7.673], [5.93, 8.045, 12.714], [5.918, 7.503, 7.502], [6.14, 3.351, 7.007], [2.119, 2.193, 6.958], [5.834, 2.175, 8.076], [3.101, 2.894, 9.417], [3.899, 4.96, 5.93], [10.582, 7.306, 17.104], [10.445, 3.09, 5.699], [4.702, 3.563, 6.258], [1.321, 7.115, 14.638], [2.526, 0.28, 11.442], [10.57, 5.554, 10.667], [10.557, 3.557, 12.224], [5.386, 3.866, 10.762], [7.702, 2.382, 14.146], [3.625, 2.55, 11.98], [8.89, 0.739, 9.962], [7.493, 2.953, 6.124], [6.371, 5.898, 18.696], [7.796, 7.144, 10.805], [9.844, 8.706, 10.271], [10.323, 0.114, 11.91], [9.209, 6.753, 8.49], [0.376, 6.528, 6.672], [5.028, 0.92, 8.741], [7.714, 9.612, 11.596], [9.854, 1.72, 9.155], [5.696, 10.062, 8.241], [9.309, 6.097, 7.042], [1.32, 4.409, 7.653], [1.491, 7.024, 16.276], [7.994, 10.694, 23.696], [3.993, 9.019, 19.631], [2.74, 2.958, 25.462], [6.244, 4.33, 23.986], [0.775, 5.813, 19.223], [3.655, 7.941, 13.576], [4.496, 6.914, 25.089], [2.903, 9.487, 21.877], [2.744, 4.328, 23.989], [3.112, 10.889, 20.258], [9.743, 9.58, 23.989], [1.121, 0.416, 20.712], [6.246, 5.768, 25.513], [7.314, 7.591, 17.675], [6.734, 1.01, 19.344], [7.992, 8.168, 23.505], [0.996, 6.915, 25.089], [0.991, 8.167, 23.505], [9.743, 8.21, 25.462], [10.153, 3.619, 17.28], [1.075, 2.408, 21.442], [6.245, 0.518, 25.512], [0.956, 8.845, 21.38], [0.973, 8.559, 19.323], [8.915, 9.619, 14.191], [2.921, 1.654, 21.934], [2.741, 8.208, 25.464], [9.603, 9.575, 21.866], [2.743, 9.579, 23.99], [7.995, 6.915, 25.088], [4.488, 8.167, 23.506], [5.058, 6.203, 20.697], [0.994, 1.666, 25.087], [0.994, 10.693, 23.699], [0.981, 5.592, 21.243], [10.04, 0.891, 18.105], [5.349, 0.704, 17.836], [6.174, 8.847, 21.81], [0.99, 2.917, 23.503], [5.125, 3.492, 16.684], [7.232, 1.167, 15.092], [8.055, 8.537, 21.128], [3.929, 9.322, 17.598], [9.744, 0.518, 25.512], [4.487, 2.917, 23.503], [4.005, 2.274, 17.86], [0.995, 5.444, 23.699], [2.744, 0.517, 25.513], [7.592, 6.441, 21.342], [6.241, 2.96, 25.458], [2.396, 7.081, 21.416], [4.289, 7.961, 21.372], [2.746, 5.767, 25.514], [4.494, 1.666, 25.087], [9.741, 2.96, 25.458], [4.494, 5.443, 23.699], [6.241, 8.209, 25.46], [9.744, 4.331, 23.987], [7.916, 4.388, 19.699], [7.994, 1.666, 25.085], [4.493, 10.693, 23.699], [8.492, 1.683, 20.129], [6.261, 9.213, 14.827], [6.243, 9.581, 23.988], [4.338, 2.932, 21.256], [7.989, 2.919, 23.502], [0.692, 3.701, 14.737], [6.681, 4.026, 17.65], [9.745, 5.768, 25.512], [7.549, 3.764, 14.993], [7.995, 5.446, 23.697], [7.352, 9.638, 19.582], [6.117, 4.088, 21.755], [7.365, 5.536, 14.777], [6.333, 5.032, 12.96], [10.485, 7.278, 18.886], [2.263, 2.769, 16.839], [2.54, 4.179, 21.723], [10.219, 4.192, 21.88], [1.8, 5.453, 16.576], [10.21, 7.188, 21.126], [3.89, 9.941, 15.373], [5.587, 8.285, 17.376], [5.511, 3.293, 19.247], [9.509, 2.216, 18.787], [7.739, 2.371, 17.862], [4.756, 9.435, 14.093], [5.786, 6.461, 14.729], [6.664, 5.291, 20.502], [1.066, 3.861, 16.452], [8.72, 7.521, 19.168], [4.864, 6.331, 13.106], [4.816, 6.231, 11.426], [2.63, 7.994, 16.832], [5.178, 1.121, 20.709], [3.1, 2.502, 19.664], [3.531, 5.43, 13.579], [8.21, 9.123, 16.7], [7.825, 9.979, 15.27], [10.861, 2.949, 19.675], [2.898, 0.446, 18.193], [8.546, 6.23, 14.003]]}, "run_times": ["melt and quench of 2 cells with the learned potential PET-MAD, 64 runs (174 atoms): 2,580 to 5,944 s each on 4 vCPUs (AMD EPYC, Intel Xeon).", "r²SCAN relaxation, 127 runs (174 atoms): 127 to 1,290 s each on 16 vCPUs (AMD EPYC, Intel Xeon).", "HSE06 single point, 4 runs (174 atoms): 1,443 to 2,003 s each on 16 vCPUs (Intel Xeon)."]}